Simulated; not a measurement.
{"formula": "BiSc(BO3)2", "space_group": "R-3", "property": "point defect", "of": {"defect": "N on O's site"}, "method": {"name": "DD-RSH-CAM supercell at one k-point, with the atoms held where r²SCAN left them after a search in PBEsol, and corrected for its size", "program": "VASP 6.6.1, with our DFT code for the band gap and the permittivities, and pydefect 0.10.1 for the correction", "known_error": "Four deep acceptors' levels were 0.4 to 1.2 eV deeper than measured."}, "notes": ["Charges from +3 to −1 were calculated, in a supercell of 80 atoms whose images lie 9.9 Å apart. There, at one mean-value k-point, away from Γ, VASP relaxed 15 defect structures with PBEsol, and then, with r²SCAN, the best at each charge that the defect held. A relaxation stops, often at its first step in the second functional, once it is predicted to gain under 4 meV more in the first or 8 meV in the second, and that gain is counted. One that runs out of steps may have up to 50 meV left. The size correction (after Kumagai and Oba) uses a static permittivity of 19 to 22 by axis.", "Only the nearest neighbours are listed, so longer bonds may be left out.", "The remaining notes are on the crystal's structure and ground state.", "With spin–orbit coupling a gap in r²SCAN is usually too narrow, so it needn't be nearer the real one than the gap without."], "caution": "Some of these results are doubtful; see the notes after them.", "values": {"host_band_gap_eV": 6.35, "stable_charges": null, "transition_levels": [{"charges": "+3/+2", "above_valence_band_eV": 0.39, "below_conduction_band_eV": 5.97}, {"charges": "+2/0", "above_valence_band_eV": null, "below_conduction_band_eV": null}, {"charges": "0/-1", "above_valence_band_eV": 2.49, "below_conduction_band_eV": 3.87}]}, "structure": {"cell": {"a": 4.949, "c": 16.133}, "sites": [["Bi", "3a", 0, 0, 0], ["Sc", "3b", 0, 0, 0.5], ["B", "6c", 0, 0, 0.2438], ["O", "18f", 0.0341, 0.2937, 0.2448]], "relaxed_in": "r²SCAN", "starting_structure": "a calculated one, made by putting other elements into a structure from the Materials Project or the Crystallography Open Database and relaxing it with the learned potential PET-OMat"}, "ground_state": {"method": "r²SCAN", "program": "our DFT code", "energy_above_hull_meV_per_atom": 0, "magnetic_order": "none"}, "notes_on_the_results": {"notes": ["VASP then ran DD-RSH-CAM on five of the defect's structures and on the perfect cell, with the atoms held. Those are the states that were stable in r²SCAN or might become so, and the hybrid hasn't tested any other charge. The valence-band top is the perfect cell's highest level, moved by r²SCAN's step from its k-point to the true top, and the gap of 6.4 eV is DD-RSH-CAM's by our DFT code. These values leave out spin–orbit coupling, which narrows the ground state's gap by 0.79 eV. DD-RSH-CAM's share of exact exchange falls from 100% at short range to 24% at long range, which is the inverse of the crystal's electronic permittivity, and is half way between at 0.3 Å.", "At a charge of +1 it was run only without spin, between two states that have spin. So a lower state there may have been missed, and the level that skips it isn't settled.", "As the Fermi level rises through the gap, the defect's charge seems to go from +3 to +2, then 0, then −1. (+3/+2) lies 0.39 eV above the valence-band top and 5.97 eV below the conduction-band bottom. (+2/0) isn't settled, and came out 1.14 eV above the valence-band top and 5.22 eV below the conduction-band bottom. It takes more than one electron at once (negative U), and there the charge +1 lies 0.27 eV higher. (0/−1) lies 2.49 eV above the valence-band top and 3.87 eV below the conduction-band bottom.", "Counting from the valence-band top, the study from r²SCAN's energies, in HSE06's gap of 5.1 eV, has (+2/+1) at 0.62 eV; (+1/0) at 0.70 eV; (0/−1) at 1.58 eV. That puts (+2/+1) 4.51 eV, (+1/0) 4.43 eV and (0/−1) 3.55 eV below HSE06's conduction-band bottom.", "At a charge of −1, it has 1 B at 1.41 Å, 1 Sc at 2.09 Å and 1 Bi at 2.17 Å, where O had 1 B at 1.38 Å and 1 Sc at 2.11 Å. At a charge of 0, with one unpaired electron and 78% of the atoms' spin on one N, it has 1 B at 1.44 Å and 1 Sc at 2.22 Å, where O had 1 B at 1.38 Å and 1 Sc at 2.11 Å. At a charge of +2, with one unpaired electron and 66% of the atoms' spin on one N, it has 1 B at 1.49 Å and 1 Bi at 2.23 Å, where O had 1 B at 1.38 Å, 1 Sc at 2.11 Å and 1 Bi at 2.40 Å (of which 1 Sc is now 2.34 Å away). At a charge of +3, it has 1 B at 1.46 Å, 1 O at 1.56 Å and 1 Bi at 2.27 Å, where O had 1 B at 1.38 Å, 1 Sc at 2.11 Å and 1 Bi at 2.40 Å (of which 1 Sc is now 2.49 Å away), and lies 0.3 Å off the site, and one O atom has moved 0.8 Å towards the defect's site.", "At a charge of +2, DD-RSH-CAM leaves a force of 1.1 eV/Å, net of any in the perfect cell, on an atom, so that state might gain up to some tenths of an eV by relaxing.", "In the study in r²SCAN, the last hole at a charge of +3 is bound hardly more deeply, if at all, than one that traps itself in the perfect crystal, which gains 0.49 eV with its self-interaction avoided. So it may belong or pass to the host, and that charge may not be stable. In our tests on nine oxides of Zn, Cd or main-group metals, DD-RSH-CAM's gap was always wider than the measured one, by 0.7 eV on average. So this gap may be too wide, and levels may lie nearer one edge or both than is given.", "The remaining notes are on the crystal's structure and ground state.", "Without spin–orbit coupling, a wide gap in r²SCAN of an oxide of Bi is typically within about 10% of the measured edge of absorption."]}, "run_times": {"this_property": ["Our DFT code, r²SCAN DFPT permittivity and Born charges with their ground state (10 atoms, 98 k-points, further k-points of its own for the field's response): 6 s on 16 vCPUs (AMD EPYC).", "Our DFT code, RPA@r²SCAN dielectric matrix at one q-point with its ground state (10 atoms, 4 k-points, 1,024 empty bands, 150 eV screening cutoff): 6 s on 16 vCPUs (AMD EPYC).", "Our DFT code, DD-RSH-CAM single point (10 atoms, 4×4×4 k-mesh): 13 s on 16 vCPUs (AMD EPYC).", "Our DFT code, DD-RSH-CAM's screened stand-in single point with band energies (10 atoms, 4×4×4 k-mesh, bands at 2 k-points): 24 s on 16 vCPUs (AMD EPYC).", "Our DFT code, r²SCAN single point (10 atoms, 98 k-points): 6 s on 4 vCPUs (AMD EPYC).", "Our DFT code, HSE06 single point with band energies (10 atoms, 4×4×4 k-mesh, bands at 2 k-points): 20 s on 16 vCPUs (AMD EPYC).", "Our DFT code, r²SCAN single point with band energies (10 atoms, 196 k-points, bands at 4 k-points): 7 s on 4 vCPUs (AMD EPYC).", "Our DFT code, r²SCAN DFPT Γ-point phonons, permittivity and Born charges with their ground state (10 atoms, 98 k-points, further k-points of its own for the field's response): 19 s on 16 vCPUs (AMD EPYC).", "pydefect, finite-size charge corrections, 20 runs: 2 to 3 s each on 4 vCPUs, summing to 46 s.", "Its runs, timed or not, include those on the perfect crystal, and the semilocal search for the defect's structures."]}}